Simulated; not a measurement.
{"formula": "Mn3Ni12Si", "space_group": "P4/mmm", "property": "magnetic moments under pressure", "method": {"name": "r²SCAN, from cells of slightly less and more volume with the shape and atoms relaxed, at 0 K", "program": "dft", "known_error": "In our tests of r²SCAN on three strongly magnetic metals, the net moment's fall with pressure was within 12% of the measured one in two of them, but three times too small in YFe₂, and in 29 crystals whose d ln m/d ln V was 1 or more, another meta-GGA found no magnetic order in half, and typically differed by a factor of two in the rest."}, "notes": ["The remaining notes are on the crystal's structure and ground state.", "r²SCAN can give a metal moments that are too large, or that the real one lacks, and can choose the wrong order."], "structure": {"cell": {"a": 3.539, "c": 14.038}, "sites": [["Mn", "1a", 0, 0, 0], ["Mn", "2g", 0, 0, 0.2527], ["Ni", "1c", 0.5, 0.5, 0], ["Ni", "1d", 0.5, 0.5, 0.5], ["Ni", "2h", 0.5, 0.5, 0.2546], ["Ni", "4i", 0, 0.5, 0.1268], ["Ni", "4i", 0, 0.5, 0.3812], ["Si", "1b", 0, 0, 0.5]], "relaxed_in": "r²SCAN", "starting_structure": "a calculated one from the Alexandria database"}, "values": {"log_moment_slope_with_log_volume": 0.65, "hydrostatic_bulk_modulus_GPa": 197}, "ground_state": {"method": "r²SCAN", "program": "dft", "energy_above_hull_meV_per_atom": 4, "magnetic_order": "ferromagnetic"}, "notes_on_the_results": {"notes": ["With 2% less and more volume (steps of 0.02 in ln V), and the shape and atoms relaxed, in the same magnetic order, the pressure changes by +4.14 and −3.75 GPa, which is a bulk modulus of 197 GPa. Each 1% of volume changes a by 0.33% and c by 0.33%.", "The integral of the spin density's size, which is 1.27 μB per atom, changes by −1.29% when squeezed and by +1.30% when stretched, so d ln m/d ln V is 0.65. The net moment changes by −0.183 and +0.186 μB per formula unit."]}, "run_times": {"this_property": ["r²SCAN relaxation in a fixed cell, 7 runs (16 atoms, 512 k-points, spin-polarised): from 32 s (1 step) to 1.8 min (3 steps) on 16 vCPUs (Intel Xeon), summing to 7.0 min."]}}